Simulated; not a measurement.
{"formula": "RbGaCr2O8", "space_group": "C2/m", "property": "effective masses", "method": {"name": "r²SCAN without spin–orbit coupling or phonons, as the bare bands' conductivity masses, averaged over each edge's carriers at 300 K", "program": "The DFT code and BoltzTraP2 26.3.1"}, "notes": ["A carrier's mass is the harmonic mean over directions.", "The distance to the next band is the least at one k-point, among the states within 0.1 eV of the edge.", "Coordinates of k are in the reciprocal axes of the conventional cell.", "The remaining notes are on the crystal's structure and ground state.", "In a chromate or an alkali metal's vanadate, the gap in r²SCAN can be too wide, as four were by 15 to 23% in our tests."], "caution": "Some of these results are doubtful; see the notes after them.", "structure": {"cell": {"a": 8.59, "b": 5.442, "c": 8.035, "beta": 95.94}, "sites": [["Rb", "2a", 0, 0, 0], ["Ga", "2c", 0, 0, 0.5], ["Cr", "4i", 0.3771, 0, 0.695], ["O", "4i", 0.2278, 0, 0.5518], ["O", "4i", 0.3231, 0, 0.8794], ["O", "8j", 0.0159, 0.2491, 0.327]], "relaxed_in": "r²SCAN", "starting_structure": "a calculated one from the Materials Cloud three-dimensional crystals database, as copied in the data set Massive Atomic Diversity"}, "values": {"electron_mass_mₑ": 4.2, "electron_masses_by_direction_mₑ": {"along b": 2.7, "at 2° from a": 3.2, "at 2° from the normal to the ab plane": 26}, "electron_density_of_states_mass_mₑ": 7.0, "effective_density_of_conduction_states_at_300_K_per_cm3": 4.6e+20, "conduction_bottom_at": "near k = (0, 0.7, 0)", "distance_to_the_next_conduction_band_eV": 0.24, "hole_mass_mₑ": 3.3, "hole_masses_by_direction_mₑ": {"along b": 1.4, "at 18° from [10−1]": 6.3, "at 22° from [101]": 21}, "hole_density_of_states_mass_mₑ": 5.1, "effective_density_of_valence_states_at_300_K_per_cm3": 2.9e+20, "valence_top_at": "zone-boundary point k = (0, 0, 0.5)", "distance_to_the_next_valence_band_eV": 0.19}, "ground_state": {"method": "r²SCAN", "program": "dft", "energy_above_hull_meV_per_atom": 0, "magnetic_order": "none"}, "notes_on_the_results": {"on_the_method": {"known_error": "We have no test on bands as narrow as its electrons' and holes', whose masses depend strongly on the functional, and whose real carriers often hop as small polarons."}}, "run_times": {"this_property": ["r²SCAN single point with band energies (12 atoms, 48 k-points, bands at 82 k-points): 15 s on 4 vCPUs (AMD EPYC).", "r²SCAN single point with band energies, 4 runs (12 atoms, 48 k-points): from 9 s (bands at 259 k-points) to 12 s (bands at 298 k-points) on 16 vCPUs (AMD EPYC), summing to 40 s.", "BoltzTraP2, band interpolation and Boltzmann transport (12 atoms, 6 bands, 599 irreducible k-points): 8 s on 4 vCPUs (AMD EPYC).", "Together these used 12 vCPU-minutes."]}}